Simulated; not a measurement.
{"formula": "K5NpO6", "space_group": "C2/m", "property": "Bader charges", "method": {"name": "r²SCAN, with Bader's analysis of the density", "program": "our DFT code", "known_error": "In our tests on over 100 crystals, our DFT code's and VASP's mean charges of an element differed by 0.01 e in the median, and by about 0.3 e at most, in perchlorates, where our DFT code's match a calculation with all the electrons."}, "notes": ["A Bader charge is not an oxidation state: in a salt it's usually smaller, and in an alloy it also counts how the atoms share the space.", "Our own script averages the atoms' charges, and gives any maximum of the density on a bond between two like atoms of a non-metal or metalloid to those atoms.", "The values leave out spin–orbit coupling.", "The remaining notes are on the crystal's structure and ground state.", "Where empty 5f levels set the gap, that in r²SCAN can be far narrower than a hybrid functional's, and we haven't tested it against measurement.", "With spin–orbit coupling a gap in r²SCAN is usually too narrow, so it needn't be nearer the real one than the gap without."], "values": {"mean_charges_e": {"K": 0.83, "Np": 2.85, "O": -1.17}, "mean_basin_volumes_Å3": {"K": 20.0, "Np": 13.4, "O": 16.9}}, "structure": {"cell": {"a": 6.505, "b": 11.114, "c": 6.352, "beta": 110.52}, "sites": [["K", "2a", 0, 0, 0], ["K", "4g", 0, 0.3294, 0], ["K", "4h", 0, 0.1659, 0.5], ["Np", "2d", 0, 0.5, 0.5], ["O", "4i", 0.3132, 0, 0.6952], ["O", "8j", 0.1953, 0.3707, 0.7014]], "relaxed_in": "r²SCAN", "starting_structure": "a calculated one from the Alexandria database"}, "ground_state": {"method": "r²SCAN", "program": "our DFT code", "energy_above_hull_meV_per_atom": 0, "magnetic_order": "none"}, "run_times": {"this_property": ["Our DFT code, r²SCAN single point with Bader charges (12 atoms, 192 k-points): 18 s on 4 vCPUs (AMD EPYC)."]}}